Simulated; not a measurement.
{"formula": "CuZr2S4", "space_group": "Fd-3m", "property": "band gap", "method": {"name": "HSE06, without phonons or spin–orbit coupling", "program": "dft", "known_error": "In our tests HSE06 closed several narrow gaps, of up to 0.3 eV, and an optical one of 0.75 eV. A zero can also be false where the real crystal has a lower symmetry."}, "notes": ["The calculation keeps the crystal's symmetry, so it could miss a gap that needs orbitals or charges to order, or atoms to pair."], "values": {"band_gap_eV": 0.0}, "structure": {"origin_choice": 2, "cell": {"a": 10.403}, "sites": [["Cu", "8a", 0.125, 0.125, 0.125], ["Zr", "16d", 0.5, 0.5, 0.5], ["S", "32e", 0.2514, 0.2514, 0.2514]], "relaxed_in": "r²SCAN", "starting_structure": "a calculated one from the Materials Project"}, "ground_state": {"method": "r²SCAN", "program": "dft", "energy_above_hull_meV_per_atom": 0, "band_gap_eV": 0.0, "magnetic_order": "none"}, "run_times": {"this_property": ["HSE06 single point with band energies (14 atoms, 4×4×4 k-mesh, bands at 1 k-point): 46 s on 16 vCPUs (Intel Xeon).", "HSE06 single point (14 atoms, 4×4×4 k-mesh): 23 s on 16 vCPUs (AMD EPYC).", "Together these used 18 vCPU-minutes."]}}